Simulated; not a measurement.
{"formula": "Ca2RhPtZn", "space_group": "Imm2", "property": "surface energy and work function", "of": {"face": "(0 1 1)", "terminations": ["half a plane of Zn, with Pt at 1.31 Å beneath it as cut", "half a plane of Zn, with Rh at 1.21 Å beneath it as cut"]}, "method": {"name": "r²SCAN on a slab", "program": "dft", "known_error": "In our r²SCAN tests, work functions were 0.2 eV too low on average and up to 0.7 (37 faces of 16 crystals), and five elements' mean surface energies within 21% of measurement; compounds' are untested."}, "notes": ["The surface stress is rough: in our test on one face of a metal, it went from 0.8 to 1.9 N/m with the mesh and the thickness.", "The cut leaves half of one plane on each side, and a face that ends in a whole plane can have very different values.", "The cut breaks 18.7 Ca–Zn (3.31 to 3.39 Å), 9.3 Ca–Ca (3.63 Å), 4.7 Ca–Pt (3.00 Å), 4.7 Ca–Rh (2.99 Å), 4.7 Pt–Zn (2.59 Å), 4.7 Rh–Pt (3.02 Å) and 4.7 Rh–Zn (2.52 Å) bonds per nm², for the two new faces together.", "The slab's two sides differ, so its energy and stress are their means, and any pair of numbers is in the order of the terminations.", "The slab is bare and stoichiometric. A learned potential (PET-OMat) chose its cut and starting positions, from which r²SCAN relaxed it, with its middle held. A reconstruction may have been missed, and no other thickness was tried.", "The values leave out spin–orbit coupling."], "values": {"mean_surface_energy_J_per_m2": 1.15, "work_function_eV": [3.45, 3.57], "mean_tensile_surface_stress_averaged_over_directions_N_per_m": 0.6, "outer_atoms_move_out_from_slab_middle_A": [{"Zn": -0.21}, {"Zn": -0.2}]}, "structure": {"cell": {"a": 4.125, "b": 8.666, "c": 5.723}, "sites": [["Ca", "4d", 0, 0.2987, 0], ["Rh", "2a", 0, 0, 0.2629], ["Pt", "2a", 0, 0, 0.7347], ["Zn", "2b", 0, 0.5, 0.5088]], "relaxed_in": "r²SCAN", "starting_structure": "a calculated one from the Open Quantum Materials Database", "slab": {"atoms": 30, "thickness_A": 14.3, "surface_cell": {"a": 4.12, "b": 10.39, "gamma": 90.0}}}, "ground_state": {"method": "r²SCAN", "program": "dft", "energy_above_hull_meV_per_atom": 0, "magnetic_order": "none"}, "notes_on_the_results": {"notes": ["Another cut of this face gives 1.09 J/m², as the mean of its two sides."]}, "run_times": {"this_property": ["The learned potential PET-OMat, first guess at the structure, which DFT may not use (5 atoms): 8 s on 4 vCPUs (AMD EPYC).", "The learned potential PET-OMat, screening and relaxations of candidate slabs, 3 runs (at most 112 atoms): from 25 s (1 face) to 2.7 min (12 faces) on 16 vCPUs (AMD EPYC), summing to 4.0 min.", "r²SCAN relaxation in a fixed cell, 5 runs (cell with vacuum, 4 steps): from 30 s (20 atoms, 63 k-points) to 2.2 min (30 atoms, 36 k-points) on 16 vCPUs (Intel Xeon), summing to 5.9 min.", "r²SCAN single point, 8 runs: from 21 s (5 atoms, 14×14×14 k-mesh) to 3.3 min (40 atoms, 60 k-points, cell with vacuum) on 16 vCPUs (Intel Xeon), summing to 12 min.", "r²SCAN single point, 2 runs (5 atoms): 66 s (1,800 k-points) and 1.9 min (2,100 k-points) on 4 vCPUs (Intel Xeon).", "Together these used 6.0 vCPU-hours.", "These runs were for 5 cuts of its faces together."]}}